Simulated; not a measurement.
{"formula": "C12H14N6O", "space_group": "Cc", "property": "effective masses", "method": {"name": "r²SCAN+rVV10 without spin–orbit coupling or phonons, as the bare bands' conductivity masses, averaged over each edge's carriers at 300 K", "program": "The DFT code and BoltzTraP2 26.3.1"}, "notes": ["A carrier's mass is the harmonic mean over directions.", "The distance to the next band is the least at one k-point, among the states within 0.1 eV of the edge.", "A density-of-states mass gives the effective density of states at 300 K, and can lie under the conductivity mass where a band isn't parabolic.", "Coordinates of k are in the reciprocal axes of the conventional cell.", "The remaining notes are on the crystal's structure and ground state.", "In a crystal of molecules, the gap in r²SCAN+rVV10 was typically 35 to 45% narrower than by G₀W₀ in our tests."], "values": {"electron_mass_mₑ": 8.2, "electron_masses_by_direction_mₑ": {"at 3° from [101]": 5.7, "along b": 9.2, "at 22° from c": 12}, "electron_density_of_states_mass_mₑ": 7.2, "effective_density_of_conduction_states_at_300_K_per_cm3": 4.8e+20, "conduction_bottom_at": "near k = (0.89, 0, 0.08)", "distance_to_the_next_conduction_band_eV": 0.0, "hole_mass_mₑ": 13, "hole_masses_by_direction_mₑ": {"at 9° from c": 7.3, "at 9° from the normal to the bc plane": 23, "along b": 24}, "hole_density_of_states_mass_mₑ": 12, "effective_density_of_valence_states_at_300_K_per_cm3": 1e+21, "valence_top_at": "near k = (0.89, 0, 0.08)", "distance_to_the_next_valence_band_eV": 0.0}, "structure": {"cell": {"a": 12.41, "b": 12.202, "c": 8.344, "beta": 102.62}, "sites": [["C", "4a", 0, -0.0026, 0], ["C", "4a", 0.0035, 0.1023, 0.0603], ["C", "4a", 0.0639, 0.4454, 0.1184], ["C", "4a", 0.0811, 0.2864, 0.6177], ["C", "4a", 0.1461, 0.2654, 0.7753], ["C", "4a", 0.1537, 0.2829, 0.5147], ["C", "4a", 0.2757, 0.0555, 0.2497], ["C", "4a", 0.3005, 0.1378, 0.1454], ["C", "4a", 0.3367, 0.2252, 0.2477], ["C", "4a", 0.3571, 0.2522, 0.5559], ["C", "4a", 0.3874, 0.4775, 0.9328], ["C", "4a", 0.4426, 0.1897, 0.6848], ["H", "4a", -0.0062, 0.3022, 0.5845], ["H", "4a", -0.0041, 0.4892, 0.0384], ["H", "4a", 0.0691, 0.0569, 0.5044], ["H", "4a", 0.0715, 0.1526, 0.1209], ["H", "4a", 0.0802, 0.4816, 0.2414], ["H", "4a", 0.1208, 0.2607, 0.8911], ["H", "4a", 0.1385, 0.4513, 0.0701], ["H", "4a", 0.1435, 0.295, 0.3842], ["H", "4a", 0.2437, 0.0259, 0.7181], ["H", "4a", 0.2931, 0.1347, 0.0144], ["H", "4a", 0.3484, 0.4039, 0.8753], ["H", "4a", 0.3635, 0.3065, 0.2238], ["H", "4a", 0.4039, 0.1141, 0.7132], ["H", "4a", 0.4627, 0.2402, 0.7954], ["O", "4a", 0.0383, 0.3314, 0.1246], ["N", "4a", 0.2515, 0.2495, 0.771], ["N", "4a", 0.2541, 0.2605, 0.6106], ["N", "4a", 0.2951, 0.0883, 0.4053], ["N", "4a", 0.325, 0.4367, 0.449], ["N", "4a", 0.3331, 0.1917, 0.4016], ["N", "4a", 0.3972, 0.3608, 0.5281]], "relaxed_in": "r²SCAN+rVV10", "starting_structure": "a measured one from the Crystallography Open Database"}, "ground_state": {"method": "r²SCAN+rVV10", "program": "dft", "energy_above_hull_meV_per_atom": 300, "magnetic_order": "none"}, "notes_on_the_results": {"on_the_method": {"known_error": "We have no test on crystals of molecules or on bands as narrow as its electrons' and holes', whose masses depend strongly on the functional, and whose real carriers often hop as small polarons."}}, "run_times": {"this_property": ["r²SCAN+rVV10 single point with band energies, 6 runs (66 atoms, 18 k-points): from 13 s (bands at 33 k-points) to 2.1 min (bands at 320 k-points) on 16 vCPUs, summing to 6.6 min.", "BoltzTraP2, band interpolation and Boltzmann transport (66 atoms, 14 bands, 273 irreducible k-points): 3 s on 4 vCPUs (AMD EPYC).", "Together these used 1.8 vCPU-hours."]}}